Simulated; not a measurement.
{"formula": "Tl2FeTiO6", "space_group": "R3", "property": "Bader charges", "method": {"name": "r²SCAN+U (U = 2.5 eV on Fe and 1.4 eV on Ti), with Bader's analysis of the density", "program": "our DFT code", "known_error": "In our tests on over 100 crystals, our DFT code's and VASP's mean charges of an element differed by 0.01 e in the median, and by about 0.3 e at most, in perchlorates, where our DFT code's match a calculation with all the electrons."}, "notes": ["Sites are numbered by element in the order of the structure's list, and are given only where an element's atoms differ by 0.05 e or more.", "A Bader charge is not an oxidation state: in a salt it's usually smaller, and in an alloy it also counts how the atoms share the space.", "Our own script averages the atoms' charges, and gives any maximum of the density on a bond between two like atoms of a non-metal or metalloid to those atoms.", "Electrons between the atoms, as in an electride, count as an atom's unless the density has a maximum there.", "The values leave out spin–orbit coupling.", "The remaining notes are on the crystal's structure and ground state.", "r²SCAN+U can choose the wrong magnetic order, or give one to a crystal that really has none."], "caution": "The crystal's structure or ground state is in some doubt; see the notes after the results.", "structure": {"cell": {"a": 5.471, "c": 13.814}, "sites": [["Tl", "3a", 0, 0, 0], ["Tl", "3a", 0, 0, 0.4952], ["Fe", "3a", 0, 0, 0.2341], ["Ti", "3a", 0, 0, 0.7372], ["O", "9b", 0.0669, 0.7234, 0.3079], ["O", "9b", 0.0979, 0.3358, 0.8057]], "relaxed_in": "r²SCAN+U (U = 2.5 eV on Fe and 1.4 eV on Ti)", "starting_structure": "a calculated one from the Alexandria database"}, "values": {"mean_charges_e": {"Tl": 1.4, "Fe": 1.94, "Ti": 2.36, "O": -1.18}, "charges_of_unlike_sites_e": {"Tl1": 1.58, "Tl2": 1.22}, "mean_basin_volumes_Å3": {"Tl": 16.8, "Fe": 7.7, "Ti": 7.0, "O": 11.9}}, "ground_state": {"method": "r²SCAN+U", "program": "our DFT code", "energy_above_hull_meV_per_atom": 128, "magnetic_order": "antiferromagnetic"}, "notes_on_the_results": {"notes": ["The remaining notes are on the crystal's structure and ground state.", "The crystal comes out as a metal with its U, which suits insulators: a U favours moments, and an order of charges or orbitals that would open a gap can be missed."]}, "run_times": {"this_property": ["Our DFT code, r²SCAN+U single point with Bader charges (20 atoms, 400 k-points, spin-polarised): 62 s on 16 vCPUs (Intel Xeon)."]}}